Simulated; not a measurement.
{"formula": "Mg2GaSbN4", "space_group": "Pmn2_1", "property": "point defect", "of": {"defect": "Sb vacancy"}, "method": {"name": "DD-RSH-CAM supercell at one k-point, with the atoms held where r²SCAN left them after a search in PBEsol, and corrected for its size", "program": "VASP 6.6.1, with our DFT code for the band gap and the permittivities, and pydefect 0.10.1 for the correction"}, "notes": ["Charges from +3 to −5 were calculated, in a supercell of 64 atoms whose images lie 10.3 Å apart. There, at one mean-value k-point, away from Γ, VASP relaxed 67 defect structures with PBEsol, and then, with r²SCAN, the best at each charge that the defect held. A relaxation stops, often at its first step in the second functional, once it is predicted to gain under 4 meV more in the first or 8 meV in the second, and that gain is counted. One that runs out of steps may have up to 50 meV left. The size correction (after Kumagai and Oba) uses a static permittivity of 7.9 to 9.8 by axis.", "At a charge of −3 or above, the vacancy's holes can bond the anions around it in many ways. So further starting structures brought those anions together, or moved one towards the empty site. The most promising new structures, if any, were also relaxed in r²SCAN, and count where it finds them clearly lower. A still lower one isn't ruled out.", "The remaining notes are on the crystal's structure and ground state.", "The gap in r²SCAN is typically 20 to 30% too narrow, by our tests."], "caution": "Some of these results are doubtful; see the notes after them.", "values": {"host_band_gap_eV": 3.22, "stable_charges": [3, 2, 1, 0, -1], "transition_levels": [{"charges": "+3/+2", "above_valence_band_eV": 1.82, "below_conduction_band_eV": 1.41}, {"charges": "+2/+1", "above_valence_band_eV": 2.06, "below_conduction_band_eV": 1.16}, {"charges": "+1/0", "above_valence_band_eV": 2.48, "below_conduction_band_eV": 0.74}, {"charges": "0/-1", "above_valence_band_eV": 2.88, "below_conduction_band_eV": 0.34}]}, "structure": {"cell": {"a": 6.55, "b": 5.872, "c": 5.34}, "sites": [["Mg", "4b", 0.2497, 0.1658, 0], ["Ga", "2a", 0, 0.3377, 0.4949], ["Sb", "2a", 0, 0.6579, 0.9945], ["N", "2a", 0, 0.3436, 0.1298], ["N", "2a", 0, 0.6499, 0.6212], ["N", "4b", 0.2482, 0.1757, 0.6063]], "relaxed_in": "r²SCAN", "starting_structure": "a calculated one from the Alexandria database"}, "ground_state": {"method": "r²SCAN", "program": "our DFT code", "energy_above_hull_meV_per_atom": 0, "magnetic_order": "none"}, "notes_on_the_results": {"notes": ["VASP then ran DD-RSH-CAM on eight of the defect's structures and on the perfect cell, with the atoms held. Those are the states that were stable in r²SCAN or might become so, and the hybrid hasn't tested any other charge. The valence-band top is the perfect cell's highest level, moved by r²SCAN's step from its k-point to the true top, and the gap of 3.2 eV is DD-RSH-CAM's by our DFT code. These values leave out spin–orbit coupling, which hardly changes the ground state's gap. DD-RSH-CAM's share of exact exchange falls from 100% at short range to 19% at long range, which is the inverse of the crystal's electronic permittivity, and is half way between at 0.4 Å.", "As the Fermi level rises through the gap, the defect's charge goes from +3 to +2, then +1, then 0, then −1. (+3/+2) lies 1.82 eV above the valence-band top and 1.41 eV below the conduction-band bottom. (+2/+1) lies 2.06 eV above the valence-band top and 1.16 eV below the conduction-band bottom. (+1/0) lies 2.48 eV above the valence-band top and 0.74 eV below the conduction-band bottom. (0/−1) lies 2.88 eV above the valence-band top and 0.34 eV below the conduction-band bottom.", "Counting from the valence-band top, the study from r²SCAN's energies, in HSE06's gap of 2.6 eV, has (+3/+2) at 1.23 eV; (+2/+1) at 1.48 eV; (+1/0) at 2.04 eV; (0/−1) unsettled at 2.42 eV. That puts (+3/+2) 1.41 eV, (+2/+1) 1.16 eV and (+1/0) 0.60 eV below HSE06's conduction-band bottom. That study's energy at a charge of 0 isn't plain r²SCAN's, whose self-interaction tends to spread a carrier. The trapped electron's energy is taken from its orbital, as calculated in the same structure without that carrier. Not all of that study's levels are settled.", "At a charge of −1, one N atom nearby moves 3.1 Å, into the empty site, and then has 1 N at 1.36 Å, while one other N atom moves 1.8 Å, and 3 atoms have between them formed 2 N–N bonds of 1.32 to 1.36 Å. At a charge of 0, with one unpaired electron and 36% of the atoms' spin on one Ga, one N atom nearby moves 3.1 Å, into the empty site, and then has 1 N at 1.36 Å, while one other N atom moves 1.8 Å, and 3 atoms have between them formed 2 N–N bonds of 1.33 to 1.36 Å. At a charge of +1, one N atom nearby moves 2.6 Å, into the empty site, and then has 3 N at 1.36 to 1.40 Å. At a charge of +2, with one unpaired electron, one N atom nearby moves 2.6 Å, into the empty site, and then has 3 N at 1.36 to 1.40 Å. At a charge of +3, one N atom nearby moves 2.6 Å, into the empty site, and then has 3 N at 1.36 to 1.41 Å.", "At a charge of 0, DD-RSH-CAM leaves a force of 1.7 eV/Å, net of any in the perfect cell, on an atom, so that state might gain up to some tenths of an eV by relaxing. With self-interaction taken out, the study in r²SCAN traps an electron 0.60 eV from the conduction-band bottom, at a charge of 0. Methods can differ by half an eV or more on such a carrier, even on one structure.", "At a charge of +1, +2 and +3 it has in effect become N on Sb's site beside a vacancy of N. No barrier to that change was calculated, so a plain vacancy may persist, with other levels. Only the nearest neighbours are listed, so longer bonds may be left out."], "on_the_method": {"known_error": "This sort of defect wasn't checked systematically, but donors' levels deeper than 0.1 eV were 0.4 eV from measured ones on average, and anion vacancies' 0.2 eV."}}, "run_times": {"this_property": ["Our DFT code, r²SCAN DFPT permittivity and Born charges with their ground state (16 atoms, 72 k-points, 336-point k-mesh for the density and further k-points of its own for the field's response): 70 s on 16 vCPUs (AMD EPYC).", "Our DFT code, RPA@r²SCAN dielectric matrix at one q-point with its ground state (16 atoms, 2 k-points, 857 empty bands, 150 eV screening cutoff): 16 s on 16 vCPUs (AMD EPYC).", "Our DFT code, DD-RSH-CAM single point (16 atoms, 54 k-points): 57 s on 16 vCPUs (AMD EPYC).", "Our DFT code, DD-RSH-CAM's screened stand-in single point with band energies (16 atoms, 54 k-points, bands at 2 k-points): 91 s on 16 vCPUs (AMD EPYC).", "Our DFT code, r²SCAN single point (16 atoms, 48 k-points): 5 s on 4 vCPUs (AMD EPYC 9R45).", "Our DFT code, HSE06 single point with band energies (16 atoms, 54 k-points, bands at 2 k-points): 60 s on 16 vCPUs (AMD EPYC).", "Our DFT code, r²SCAN single point with band energies (16 atoms, 108 k-points, bands at 4 k-points): 16 s on 4 vCPUs (AMD EPYC).", "Our DFT code, r²SCAN DFPT Γ-point phonons, permittivity and Born charges with their ground state (16 atoms, 72 k-points, 336-point k-mesh for the density and further k-points of its own for the field's response): 1.8 min on 16 vCPUs (AMD EPYC).", "pydefect, finite-size charge corrections, 91 runs: 1 to 4 s each on 4 vCPUs, summing to 3.2 min.", "Its runs, timed or not, include those on the perfect crystal, and the semilocal search for the defect's structures."]}}